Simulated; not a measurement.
{"formula": "V4WS8", "space_group": "P6_3/mmc", "property": "electric field gradients and quadrupole couplings", "method": {"name": "r²SCAN", "program": "dft", "known_error": "In our tests on 74 crystals, none a known magnet or with a U, 83 quadrupole couplings lay typically 10% from the measured ones, but small ones can be far off, and in four salts with nearly degenerate d orbitals Fe's Mössbauer splittings were mostly 1.6 to 3 times too large."}, "notes": ["The gradients are for atoms at rest. Vzz is the tensor's principal value of largest size. A coupling is the size of eQVzz/h, for the isotope's tabulated quadrupole moment Q (Stone, IAEA, INDC(NDS)-0833, 2021). A site's number counts its element's sites in the structure's order.", "Spin–orbit coupling is left out, which can move the gradients at and beside W. In our tests it moved some heavy elements' by next to nothing, and Bi's in Bi₂Se₃ by over half.", "We haven't compared a gradient at W with measurement, so the known error doesn't cover it.", "The remaining notes are on the crystal's structure and ground state.", "The magnetic orders were compared without spin–orbit coupling, which is strong on W, and can change which is lowest.", "r²SCAN can give a metal moments that are too large, or that the real one lacks, and can choose the wrong order."], "caution": "Some of these results are doubtful; see the notes after them.", "structure": {"cell": {"a": 6.439, "c": 11.948}, "sites": [["W", "2a", 0, 0, 0], ["V", "2b", 0, 0, 0.25], ["V", "6h", 0.4916, 0.9832, 0.25], ["S", "4f", "1/3", "2/3", 0.124], ["S", "12k", 0.167, 0.334, 0.6284]], "relaxed_in": "r²SCAN", "starting_structure": "a guess, made by putting other elements into a known structure and scaling its cell"}, "values": {"sites": {"W": {"Vzz_1e21_V_per_m2": -3.08, "asymmetry": 0.56}, "V1": {"Vzz_1e21_V_per_m2": -2.99, "asymmetry": 0.15, "Vzz_axis": "along c", "isotope": "51V", "quadrupole_coupling_size_MHz": 3.76, "highest_NQR_line_MHz": 0.804}, "V2": {"Vzz_1e21_V_per_m2": -3.07, "asymmetry": 0.53, "isotope": "51V", "quadrupole_coupling_size_MHz": 3.86, "highest_NQR_line_MHz": 0.802}, "S1": {"Vzz_1e21_V_per_m2": -4.37, "asymmetry": 0.1, "isotope": "33S", "quadrupole_coupling_size_MHz": 7.34, "highest_NQR_line_MHz": 3.68}, "S2": {"Vzz_1e21_V_per_m2": 1.63, "asymmetry": 0.38, "isotope": "33S", "quadrupole_coupling_size_MHz": 2.74, "highest_NQR_line_MHz": 1.4}}}, "ground_state": {"method": "r²SCAN", "program": "dft", "energy_above_hull_meV_per_atom": 164, "magnetic_order": "ferrimagnetic", "kind_of_order_is_decided_in_this_method": false}, "notes_on_the_results": {"notes": ["By Löwdin's projections, V1's d orbitals hold 3.95 electrons, and dxy + dx²−y² − (dxz + dyz)/2 − dz² is −0.06, with z along the axis of Vzz; V2's d orbitals hold 3.93 electrons, and dxy + dx²−y² − (dxz + dyz)/2 − dz² is −0.03, with z along the axis of Vzz. These counts move charge from anions to cations, so they compare only between sites with like neighbours, and to about 0.03 electron. A positive imbalance makes Vzz more positive, but uneven p orbitals, which aren't counted, often outweigh it.", "At W, S1 and S2, a coarser mesh of k-points may change the gradient by up to a quarter, or by 0.04 × 10²¹ V/m² where it is small.", "The gradients are those of the magnetic state, whose order, uneven filling of the orbitals or slight distortion can give a site a gradient or an asymmetry that the structure's symmetry forbids. Where it makes a site's atoms differ, the largest is given. Vzz runs from ±2.65 to 3.07 at V2. An NQR line leaves out the hyperfine field of that order, which would split it.", "The remaining notes are on the crystal's structure and ground state.", "The magnetic order is undecided, since the lowest states are too close to rank with confidence.", "In its magnetic order, a distortion shifts atoms by up to 0.01 Å, which is averaged out in the structure that is given.", "The ground state's bands, in r²SCAN, touch or overlap only slightly, and that functional can close a real gap.", "Spin–orbit coupling takes the ground state's density of states at the Fermi level from 0.07 to 0.10 per eV per atom."]}, "run_times": {"this_property": ["r²SCAN single point with electric field gradients, 2 runs (26 atoms, spin-polarised): 2.6 min (120 k-points) and 4.0 min (256 k-points) on 16 vCPUs (AMD EPYC).", "r²SCAN single point (26 atoms, 240 k-points, spin-polarised): 4.3 min on 16 vCPUs (AMD EPYC).", "Together these used 2.9 vCPU-hours."]}}